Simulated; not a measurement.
{"formula": "Ni2Rh9Ir", "space_group": "P4/mmm", "property": "magnetic ground state among collinear orders", "method": {"name": "r²SCAN", "program": "dft", "known_error": "On metals of V to Ni other than oxides and halides in our tests, it told rightly whether a magnet has a net moment or is an antiferromagnet in 82 of 96, made strong magnets' net moments 14% too large on average, and gave moments to 13 of 22 that have no magnetic order. Its competing phases and elements may have used any of our builds. Put on one zero, their energies agreed within 0.13 meV per atom in nine of ten, but about one magnetic run in fifty ended in another state."}, "notes": ["The moments are spins alone, and a site's is that within a sphere whose radius is about 0.4 of its atom's shortest bond.", "A label such as Rh2 counts that element's sites, in the structure's order.", "The values with spin–orbit coupling rest on a further run, with no atom moved and the spins started along c. All the others leave it out.", "Plain r²SCAN's moments in the antiferromagnetic metals that we tested were about right where the measured ones are large, but 1 to 2 μB too high where those are about 2 μB or less. Plain r²SCAN also gives moments, small or large, to many metals that have no magnetic order."], "caution": "Some of these results are doubtful; see the notes after them.", "structure": {"cell": {"a": 3.77, "c": 11.278}, "sites": [["Ni", "2g", 0, 0, 0.3374], ["Rh", "1c", 0.5, 0.5, 0], ["Rh", "2e", 0, 0.5, 0.5], ["Rh", "2h", 0.5, 0.5, 0.3341], ["Rh", "4i", 0, 0.5, 0.1691], ["Ir", "1a", 0, 0, 0]], "relaxed_in": "r²SCAN", "starting_structure": "a calculated one from the Alexandria database"}, "values": {"magnetic_order": "antiferromagnetic", "kind_of_order_is_decided_in_this_method": false, "net_moment_μB_per_formula_unit": 0.0, "site_moments_μB": {"Ni": [0.97, -0.97], "Rh2": [0.61, -0.61], "Rh3": [0.51, -0.51], "Rh4": [0.24, -0.24]}, "with_spin_orbit": {"sizes_of_spin_moments_μB": {"Ni": 0.97, "Rh": {"from": 0.0, "to": 0.61}}}, "without_it_on_the_same_k_points": {"sizes_of_spin_moments_μB": {"Ni": 0.97, "Rh": {"from": 0.0, "to": 0.61}}}, "list_of_orders": [{"order": "the ground state's order (spins opposed in none of the Ni–Ni pairs at 3.67 Å, none at 3.77 Å and all of the Rh3–Rh3 pairs at 7.54 Å)", "energy_meV_per_magnetic_atom": -6.0}, {"order": "parallel spins", "energy_meV_per_magnetic_atom": 0}, {"order": "spins opposed in all of the Ni–Ni pairs at 3.67 Å, none at 3.77 Å and all of the Rh3–Rh3 pairs at 7.54 Å (0.4 μB on only half of the Rh)", "energy_meV_per_magnetic_atom": 35}]}, "ground_state": {"method": "r²SCAN", "program": "dft", "energy_above_hull_meV_per_atom": 21}, "notes_on_the_results": {"notes": ["By their coarse meshes of k-points, the list's energies can be several meV off.", "The magnetic order is undecided, since the lowest states are too close to rank with confidence. One of them has a net moment of 4.5 μB per formula unit, and the values are for another. Spins are parallel out to 7.05 Å, and opposed in 1/5 of the Rh3–Rh3 pairs at 7.54 Å and in none of the Ni–Ni pairs at 7.54 Å. That leaves out the Rh atoms with smaller moments. The spins form (001) layers 1.9 to 7.6 Å apart, three up and three down.", "This is the lowest state found from 37 collinear starts. The list's distances and energies, per magnetic atom, are from rougher runs with fewer k-points, on the structure relaxed from parallel spins. With the full k-points, and relaxed only where that promised a gain, this state lies 3.7 meV per magnetic atom below parallel spins. Relaxing this order promised next to no gain, so its structure is the one to which the parallel start relaxed. The list leaves out further states, from +36 up. The atoms that count as magnetic here are all of the Ni and 4/9 of the Rh."]}}